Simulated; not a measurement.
{"formula": "CuIn5S8", "space_group": "C2", "property": "lattice thermal conductivity", "of": {"temperature_K": 300}, "method": {"name": "the phonons' Boltzmann equation with three-phonon, four-phonon and isotope scattering, and wave-like tunnelling between branches, on forces from r²SCAN", "program": "The DFT code, phono3py 4.13 and FourPhonon 1.3, with our own scripts for the force constants", "known_error": "In our test of r²SCAN near 300 K on 44 crystals that are bonded in three dimensions, it lay typically 13% above single crystals' measured values and 50% above polycrystals', and one in ten was off by a factor of 2."}, "notes": ["The crystal is taken as perfectly ordered, and any mixing of its elements on one kind of site, as in a solid solution, would usually lower the conductivity, and greatly if their masses differ widely.", "The conductivity is a mean over directions, for the perfect lattice as it is at 0 K, whether or not that survives to this temperature.", "The force constants were fitted to the forces in 142 randomly displaced supercells, with Born charges found by perturbation theory with r²SCAN.", "The strongest bonds set the cubic forces' share, which says little of a loosely held atom.", "The carriers' medians are weighted by the heat that each mode carries, and that of the free path needn't be the product of the other two. These medians follow whichever modes still carry the heat, so more scattering can raise them.", "Branches are counted from the lowest at each wavevector.", "The phonons' mesh has 490 wavevectors, and a listed mode's share of the heat is that of all its equivalent wavevectors together. The modes nearest Γ also stand for the longer waves that the mesh misses, so their shares, and those of the lowest frequencies, depend on the mesh.", "Tunnelling between branches is in the conductivity, and is left out of the shares of the heat and of the medians.", "An element's sites are numbered in the order in which the structure lists them.", "Wavevectors q are in the reciprocal axes of the conventional cell.", "The remaining notes are on the crystal's structure and ground state.", "r²SCAN puts Cu's and Ag's filled d levels too high, so such a compound's gap is typically 0.6 to 1.1 eV too narrow, and can close."], "values": {"conductivity_W_per_m_K": 4.9, "conductivity_by_axis_W_per_m_K": {"a": 4.5, "b": 5.7, "c": 4.5}, "isotopically_pure_conductivity_W_per_m_K": 4.9, "conductivity_in_100_nm_grains_W_per_m_K": 2.5, "conductivity_by_axis_within_one_100_nm_grain_W_per_m_K": {"a": 2.3, "b": 2.8, "c": 2.3}, "frequency_below_which_heat_is_carried_in_100_nm_grains_cm-1": {"50%": 40, "90%": 72}, "percent_of_heat_by_the_lowest_three_branches_in_100_nm_grains": 64, "lattice_thermal_diffusivity_mm2_per_s": 3.2, "isochoric_heat_capacity_MJ_per_m3_K": 1.52, "heat_carriers": {"median_free_path_nm": 100, "median_speed_km_per_s": 2.1, "median_lifetime_ps": 45, "percent_of_heat_capacity_that_carries_half_the_heat": 0.72}, "frequency_below_which_heat_is_carried_cm-1": {"50%": 33, "90%": 62}, "percent_of_heat_by_frequency_cm-1": {"0 to 20": 20, "20 to 30": 24, "30 to 40": 24, "40 to 50": 12, "50 to 60": 8, "60 to 70": 5, "70 to 80": 3, "over 80": 3}, "percent_of_heat_by_branch": {"1": 27, "2": 27, "3": 23, "4": 9, "5": 3, "6": 3, "7 to 42": 9}, "modes_that_carry_the_most_heat": [{"branch": 3, "at": "q = (0, 1/5, 0)", "equivalent_wavevectors": 2, "frequency_cm-1": 20, "speed_km_per_s": 3.4, "lifetime_ps": 120, "percent_of_heat": 2.6}, {"branch": 3, "at": "q = (0, 0, 1/7)", "equivalent_wavevectors": 2, "frequency_cm-1": 23, "speed_km_per_s": 3.7, "lifetime_ps": 100, "percent_of_heat": 2.6}, {"branch": 3, "at": "q = (1/7, 1/5, 0)", "equivalent_wavevectors": 4, "frequency_cm-1": 35, "speed_km_per_s": 3.8, "lifetime_ps": 55, "percent_of_heat": 2.5}, {"branch": 2, "at": "q = (0, 1/5, 0)", "equivalent_wavevectors": 2, "frequency_cm-1": 14, "speed_km_per_s": 2.4, "lifetime_ps": 220, "percent_of_heat": 2.2}, {"branch": 1, "at": "q = (0, 1/5, 0)", "equivalent_wavevectors": 2, "frequency_cm-1": 14, "speed_km_per_s": 2.3, "lifetime_ps": 220, "percent_of_heat": 2.1}, {"branch": 3, "at": "q = (1/7, 0, 0)", "equivalent_wavevectors": 2, "frequency_cm-1": 23, "speed_km_per_s": 3.6, "lifetime_ps": 84, "percent_of_heat": 2.1}, {"branch": 3, "at": "q = (0, 1/5, 1/7)", "equivalent_wavevectors": 4, "frequency_cm-1": 35, "speed_km_per_s": 3.9, "lifetime_ps": 44, "percent_of_heat": 2.1}, {"branch": 2, "at": "q = (1/7, 1/5, 0)", "equivalent_wavevectors": 4, "frequency_cm-1": 16, "speed_km_per_s": 2.2, "lifetime_ps": 120, "percent_of_heat": 1.8}], "heat_capacity_weighted_anharmonic_linewidth_percent_of_frequency": 1.5, "cubic_forces_at_classical_thermal_displacements_percent_of_harmonic": 20, "four_phonon_percent_of_heat_carrying_phonons_scattering": 14, "tunnelling_percent_of_conductivity": 2}, "structure": {"cell": {"a": 7.888, "b": 11.214, "c": 7.883, "beta": 90.17}, "sites": [["Cu", "2a", 0, 0, 0], ["In", "2a", 0, 0.5105, 0], ["In", "2b", 0, 0.501, 0.5], ["In", "2b", 0, 0.9907, 0.5], ["In", "4c", 0.2386, 0.7513, 0.2351], ["S", "4c", 0.0124, 0.3679, 0.2484], ["S", "4c", 0.0146, 0.8768, 0.765], ["S", "4c", 0.2346, 0.1233, 0.0143], ["S", "4c", 0.2483, 0.1335, 0.4899]], "relaxed_in": "r²SCAN", "starting_structure": "a guess, made by putting other elements into another crystal's structure, and relaxing or resizing it with learned potentials"}, "ground_state": {"method": "r²SCAN", "program": "dft", "energy_above_hull_meV_per_atom": 37, "magnetic_order": "none"}, "notes_on_the_results": {"notes": ["The conductivity would be 18% higher without four-phonon scattering, and unchanged in the relaxation-time approximation.", "Our own correction for the longest sound waves, which phono3py's mesh samples poorly, gives 15% of the conductivity.", "The grains' walls are taken to scatter every phonon. The conductivity in grains includes 0.10 W/(m K) of tunnelling, which was calculated again with the walls' scattering added to the modes' widths. The values by axis within one grain include tunnelling.", "By the fitted force constants, the lowest optical mode at Γ is 36 cm⁻¹, with 72% of its kinetic energy on In (39% on In4 and 12% on In3) and 21% on S; and the lowest mode of the waves that double the cell, at q = (0, 0, 1/2), is 27 cm⁻¹, moving the atoms mostly along a, with 61% of its kinetic energy on In (30% on In4 and 24% on In1), 25% on S (12% on S3) and 13% on Cu. Under 40 cm⁻¹ the fit can be off by tens of cm⁻¹, and can hide a weak instability. A mode can be low because its atoms are heavy, so these shares needn't show which atom is held most loosely.", "A separate calculation of its harmonic spectrum, by frozen waves, found no imaginary mode at its own wavevectors.", "The remaining notes are on the crystal's structure and ground state.", "The crystal lies 37 meV per atom above another structure of this formula, one from the Materials Project in space group F-43m."]}, "run_times": {"this_property": ["Drawing of randomly displaced supercells: 2 s on 4 vCPUs (AMD EPYC).", "r²SCAN single point, 132 runs: from 6 s (56 atoms, 6 k-points) to 64 s (70 atoms, 12 k-points) on 16 vCPUs, summing to 44 min.", "r²SCAN single point, 14 runs (42 atoms): from 19 s (4 k-points) to 32 s (6 k-points) on 4 vCPUs (Intel Xeon), summing to 6.0 min.", "r²SCAN DFPT permittivity and Born charges with their ground state (14 atoms, 128 k-points, 686-point k-mesh for the density and further k-points of its own for the field's response): 4.9 min on 16 vCPUs (Intel Xeon).", "phono3py and FourPhonon, phonon Boltzmann transport with three-phonon scattering and randomly sampled four-phonon processes, after a fit of force constants to given forces (14 atoms, 490 three-phonon q-points): 8.6 min on 16 vCPUs (AMD EPYC).", "Together these used 16 vCPU-hours."]}}